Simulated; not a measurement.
{"series": "Kinks every 3 periods in the step along [011] between the (100) terraces of fcc crystals", "what_changes": "the crystal", "about": "These values are gathered from the members' own records, and the series may have further members that aren't given here. A pair of members is compared in the methods that have both. The methods disagree on it if two put it in opposite orders, each by more than any stated margin, and it's otherwise too close to tell if one is within that margin. Signs are counted likewise. A percentage is null where the mean size is within the margin. Agreement between methods doesn't show that they're right.", "quantities": [{"quantity": "the kink's energy, in meV", "methods_and_checks": [{"for": ["Al"], "about": "Single points in VASP on PBEsol's structures, each stretched to the method's own bulk lattice, at 0 K and with no reconstruction. The slabs are about 24 Å thick, with 0.6 eV of smearing. The k-mesh is about 1.4 times as dense each way as our usual one. The method missed our check against ten measured kink energies: r²SCAN+rVV10 was within about 35% on Cu, Ag and Ni, up to 53% high on Pt, and far off on Pb. It was far off on TiN too, in a comparison that isn't like for like."}, {"for": ["Cu", "Ir", "Ni", "Rh"], "about": "Single points in VASP on PBEsol's structures, each stretched to the method's own bulk lattice, at 0 K and with no reconstruction. The slabs are about 12.5 Å thick, with 0.3 eV of smearing. The method missed our check against ten measured kink energies: r²SCAN+rVV10 was within about 35% on Cu, Ag and Ni, up to 53% high on Pt, and far off on Pb. It was far off on TiN too, in a comparison that isn't like for like."}, {"for": ["fcc Co"], "about": "Single points in VASP on PBEsol's structures, each stretched to the method's own bulk lattice, at 0 K and with no reconstruction. The slabs are about 12.5 Å thick, with 0.3 eV of smearing. The method missed our check against ten measured kink energies: r²SCAN+rVV10 was within about 35% on Cu, Ag and Ni, up to 53% high on Pt, and far off on Pb. It was far off on TiN too, in a comparison that isn't like for like. For cobalt, r²SCAN+rVV10 may be unreliable. Unlike PBEsol, RPBE and the LDA, it puts the fcc crystal below the hcp one in our runs, and its energies of steps on fcc Co(100) are 53 to 71% above PBEsol's."}], "members": [{"member": "Al", "r²SCAN+rVV10": 101.0, "PBEsol": 106.0, "RPBE": 85.0, "LDA": 102.0}, {"member": "Cu", "note": "A numerical check moves PBEsol's 140 meV by 15 meV, so the values may be off by about as much.", "r²SCAN+rVV10": 138.0, "PBEsol": 140.0, "RPBE": 105.0, "LDA": 150.0}, {"member": "Ir", "r²SCAN+rVV10": 275.0, "PBEsol": 299.0, "RPBE": 237.0, "LDA": 317.0}, {"member": "Ni", "r²SCAN+rVV10": 192.0, "PBEsol": 191.0, "RPBE": 152.0, "LDA": 204.0}, {"member": "Rh", "r²SCAN+rVV10": 211.0, "PBEsol": 228.0, "RPBE": 172.0, "LDA": 243.0}, {"member": "fcc Co", "r²SCAN+rVV10": 242.0, "PBEsol": 202.0, "RPBE": 173.0, "LDA": 210.0}], "agreement": {"margin": 15.0, "all methods": {"on_each_member's_sign": {"agree": 6, "disagree": 0}, "on_each_pair's_order": {"agree": 13, "disagree": 1, "too_close_to_tell": 1}}, "PBEsol against r²SCAN+rVV10": {"on_each_member's_sign": {"agree": 6, "disagree": 0}, "on_each_pair's_order": {"agree": 13, "disagree": 1, "too_close_to_tell": 1}, "mean_difference": 1.17, "mean_absolute_difference_as_percent_of_the_mean_size": 7.7, "mean_absolute_difference_in_changes_between_members_as_percent_of_their_mean_size": 31.4}, "RPBE against r²SCAN+rVV10": {"on_each_member's_sign": {"agree": 6, "disagree": 0}, "on_each_pair's_order": {"agree": 14, "disagree": 0, "too_close_to_tell": 1}, "mean_difference": -39.2, "mean_absolute_difference_as_percent_of_the_mean_size": 20.3, "mean_absolute_difference_in_changes_between_members_as_percent_of_their_mean_size": 23.9}, "LDA against r²SCAN+rVV10": {"on_each_member's_sign": {"agree": 6, "disagree": 0}, "on_each_pair's_order": {"agree": 13, "disagree": 1, "too_close_to_tell": 1}, "mean_difference": 11.2, "mean_absolute_difference_as_percent_of_the_mean_size": 11.3, "mean_absolute_difference_in_changes_between_members_as_percent_of_their_mean_size": 38.6}}}]}